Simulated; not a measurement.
{"property": "core-level binding energies and their shifts (XPS)", "surface": "α-cristobalite SiO₂(101) with 4.9 Si–CH₃ per nm²", "species": "AlCl3 (aluminium trichloride), adsorbed whole. Its Al is bonded to 1 O of the surface.", "structure_from": "r²SCAN+rVV10 in our DFT code relaxed it, after a search with a learned potential. It's the lowest structure found in which the adsorbate stays whole, and its reactions, which may lead lower, weren't searched for. In that functional it lies at -0.82 eV from the clean slab and the free adsorbate.", "series": ["Core levels after adsorption of the methylaluminium chlorides on α-cristobalite SiO₂(101) with 4.9 Si–CH₃ per nm², changing the number of Cl", "Core levels after adsorption of compounds of Al on α-cristobalite SiO₂(101) with 4.9 Si–CH₃ per nm², changing the ligands", "Core levels after adsorption of AlCl3 on α-cristobalite SiO₂(101), changing how the surface is ended"], "slab": "The slab was cut from the bulk crystal, with two sheets of tetrahedra. Its lowest layers are held at the bulk's places, and their cut bonds are capped with H. Its top was annealed with the learned potential PET-MAD-S 1.6, and r²SCAN+rVV10 then chose among several forms. Here its cell has 56 O, 32 Si, 32 H, 8 C, Al and 3 Cl in all, on 1.63 nm², which makes 0.61 of the added species per nm².", "definition": "A binding energy is the energy that takes one electron out of that atom's core shell, with the other electrons relaxed and the nuclei held, as in the main line of an X-ray photoelectron spectrum (XPS). It counts from the clean face's vacuum level, with the substrate's own lines held where they are on the clean face, as spectra are aligned in practice. A measured spectrum counts from the sample's Fermi level, and so lies several eV lower, so it's the distances between the lines here, the substrate's included, that compare with one. A shift is this line less the other, so that a positive one is a higher binding energy. Its initial-state part is the change in the depth of the shell's Kohn–Sham level without a hole, and its final-state part is the rest, which is negative where the hole is better screened. Satellites, multiplets and vibrations are left out.", "method": "Plane-wave PAW DFT in VASP 6.6.1, in r²SCAN, HSE06 and PBEsol, all on that one structure, with a cutoff of 450 eV, real-space projectors, Gaussian smearing of 0.05 eV, the Γ point, and the Coulomb kernel cut off across the vacuum. The PAW files are O, Si_GW, H, C, Al_GW and Cl_GW. Each energy is the difference of two self-consistent total energies, with and without the hole (ΔSCF). The hole is spherical and has no spin, and the rest of the core is frozen. The runs have no spin. The electron leaves the slab. Our own classical correction turns the thin slab, with a hole in every cell, into a thick solid with one hole. It treats the hole as a charge in a layered dielectric (after Komsa and Pasquarello, Phys. Rev. Lett. 110, 095505, 2013), whose permittivity is the slab's own answer to a field in r²SCAN. With a hole the bands' fillings are held, with few or no empty bands, so VASP's warnings of too few bands and of their order are expected. The energy is minimised until a step gains under 3 meV, or for at most 16 steps (twice, if those still gain over 30), in PBEsol from the ground state's orbitals, and then in each other functional from the last one's. That aims at the state which grows out of the ground state, though where the hole pulls an empty level down, electrons can drift into it. Charges are Bader's, from critic2, and count the hole's own. They're only a rough guide to a shift, since a hole makes its atom's basin swell, and the border between two atoms of one element moves easily. So a species' gain of Bader electrons overstates what the hole draws from the slab, most of all where its atom is bonded to the surface. A bond here is a distance within about 0.4 Å of the sum of two covalent radii.", "scale": "The calculation gives only differences, so each functional is made to match one measured line of each element, which no shift depends on: Al 2p3/2 at 72.7 eV from the Fermi level in aluminium (as given by Preobrajenski et al., 2021), with HSE06 made to match r²SCAN on AlCl3 gas instead; Cl 2p3/2 at 207.39 eV in HCl gas (as given by Beach, 1985); O 1s at 539.9 eV in H2O gas (as given by Ozaki et al., 2016); Si 2p3/2 at 107.1 eV in SiH4 gas (our estimate from the 107.3 eV that Ozaki et al., 2016 give for Si 2p, which we take for the doublet's centre). ", "known_errors": "Our lab check was on OH, water and small molecules on oxides, half of them on TiO₂. r²SCAN missed 14 measured shifts between two lines of one element in one sample by 0.30 eV on average, or 11% of their mean size (HSE06 by 0.31 eV and PBEsol by 0.29 eV), and by 1.1 at most, and had the right sign in 14 of the 14 of 0.2 eV or more. It missed 4 distances between lines of unlike elements by 0.34 eV on average, or 0.16% (HSE06 by 0.26 eV and PBEsol by 0.53 eV), and by 0.5 at most. That met our own marks. It had no case like this one, with such a species on this sort of substrate, so these values' errors may be larger. The scale of Al is set in a metallic crystal, and carries over to other materials less well. On such scales r²SCAN's binding energies of gases were off from measurements by -0.1 to +0.1 eV for Sn, -1.2 to -0.3 eV for Ti, -1.1 to -0.3 eV for Cr, +0.3 to +0.4 eV for Fe and +0.2 to +0.9 eV for Co (at most 0.3%), and no other element was tested. A distance between such a line and another element's has that error too, and shifts between like compounds should be surer. On the molecules by which we chose the PAW files, r²SCAN's shifts differed on average from those of all-electron PySCF, whose whole core relaxes, by 0.15 eV for Al (6%; 6 molecules; 0.09 eV in the final-state part alone), 0.09 eV for Cl (3%; 7 molecules; 0.03 eV in the final-state part alone), 0.03 eV for O (2%; 8 molecules; 0.05 eV in the final-state part alone) and 0.18 eV for Si (7%; 6 molecules; 0.11 eV in the final-state part alone). In tests on a few insulators and semiconductors, a line moved by 0.03 eV on average and 0.16 at most with the holes twice as far apart, at the same coverage (21 holes, in PBEsol); by 0.03 eV on average and 0.10 at most with a thicker slab (9 holes, in PBEsol); by 0.01 eV on average and 0.08 at most with a finer k-mesh (15 holes, in PBEsol); by 0.03 eV on average and 0.13 at most with a cutoff of 600 eV and exact projectors (9 holes, in r²SCAN). Between our thin slabs of one compound, the distance of the substrate's own lines from each other varies by up to about 0.4 eV (0.7 in SrTiO₃). No shift of a surface species from a free molecule was checked against measurements, and such a one also has the error of the face's vacuum level. The lines are for this coverage, and include the field of the species in the other cells. In three PBEsol tests outside metals, a quarter of the coverage moved a line by 0.14 to 0.37 eV, or 14 to 27% of the species' change to the vacuum level. A line also depends on its structure: bonds 0.02 Å shorter moved one molecule's Hf 4f by 0.22 eV.", "substrate": {"about": "Its own lines are of a hole on one atom near the clean slab's middle, which is only 4 Å under its outermost atoms, moved by their initial-state shifts to the mean of that element's atoms there.", "binding_energy_eV": {"Si 2p3/2": {"r²SCAN": 107.46, "HSE06": 107.46, "PBEsol": 107.22}, "O 1s": {"r²SCAN": 536.82, "HSE06": 536.75, "PBEsol": 536.8}}, "electronic_permittivity_in_the_slab's_middle_in_r²SCAN": 2.2, "change_of_the_vacuum_level_from_the_clean_face's_in_r²SCAN_eV": 0.84}, "lines": [{"line": "Al 2p3/2", "atom": "Al1", "which_is": "Al in AlCl3, bonded to 3 Cl, and to O of the surface", "atoms_like_it_with_itself": 1, "bond_lengths_ang": {"Cl": [2.1, 2.11, 2.12], "surface O": [1.93]}, "height_over_the_clean_face's_outermost_heavy_atom_ang": 0.4, "binding_energy_eV": {"r²SCAN": 80.23, "HSE06": 80.18, "PBEsol": 79.94}, "shifts": [{"from": "free AlCl3's Al bonded to 3 Cl", "eV": {"r²SCAN": -2.41, "HSE06": -2.46, "PBEsol": -2.46}, "initial-state_part_in_r²SCAN_eV": -1.5, "final-state_part_in_r²SCAN_eV": -0.91}], "in_r²SCAN": {"bader_charge_without_and_with_the_hole_e": [2.41, 2.63], "species'_gain_of_bader_electrons_with_the_hole": 0.18, "correction_for_the_hole's_images_already_included_eV": 2.11}}, {"line": "Cl 2p3/2", "atom": "Cl2", "which_is": "Cl in AlCl3, bonded to Al", "atoms_like_it_with_itself": 3, "bond_lengths_ang": {"Al": [2.11]}, "height_over_the_clean_face's_outermost_heavy_atom_ang": 1.1, "binding_energy_eV": {"r²SCAN": 203.96, "HSE06": 203.93, "PBEsol": 203.95}, "shifts": [{"from": "free AlCl3's Cl bonded to Al", "eV": {"r²SCAN": -2.47, "HSE06": -2.5, "PBEsol": -2.49}, "initial-state_part_in_r²SCAN_eV": -1.6, "final-state_part_in_r²SCAN_eV": -0.87}], "in_r²SCAN": {"bader_charge_without_and_with_the_hole_e": [-0.8, 0.02], "species'_gain_of_bader_electrons_with_the_hole": 0.1, "range_of_the_like_atoms'_initial-state_shifts_from_this_one_eV": [-0.07, 0.05], "correction_for_the_hole's_images_already_included_eV": 2.14}}, {"line": "O 1s", "atom": "O3", "which_is": "surface O bonded to 2 Si, and to Al of the species", "atoms_like_it_with_itself": 1, "bond_lengths_ang": {"Si": [1.72, 1.73], "species Al": [1.93]}, "height_over_the_clean_face's_outermost_heavy_atom_ang": -1.5, "binding_energy_eV": {"r²SCAN": 538.32, "HSE06": 538.27, "PBEsol": 538.23}, "shifts": [{"from": "the substrate's own line", "eV": {"r²SCAN": 1.5, "HSE06": 1.52, "PBEsol": 1.43}, "initial-state_part_in_r²SCAN_eV": 1.77, "final-state_part_in_r²SCAN_eV": -0.27}], "in_r²SCAN": {"bader_charge_without_and_with_the_hole_e": [-1.67, -0.97], "correction_for_the_hole's_images_already_included_eV": 1.97}}], "agreement_of_the_functionals": {"shifts_whose_sign_they_agree_on": 3, "shifts_whose_sign_they_disagree_on": 0, "their_mean_span": "0.06 eV, or 3% of the shifts' mean size"}, "clean_face's_top_atoms'_binding_energies_in_r²SCAN_eV": ["O bonded to 2 Si, 1.7 Å deep: 536.93", "O bonded to 2 Si, 2.4 Å deep: 536.92", "O bonded to 2 Si, 2.8 Å deep: 536.84"], "structure": {"about": "In Å, with z along the outward normal. The atoms with lines are numbered, and the rest of the species and the slab's nearest atoms follow.", "cell_ang": [[12.857, 0.0, 0.0], [-2.052, 12.692, 0.0], [0.0, 0.0, 20.0]], "atoms": ["Al1 0.00 0.00 0.00", "Cl2 0.87 -1.80 0.67", "O3 -0.33 -0.31 -1.88", "Cl 1.30 1.59 0.45", "Cl -1.93 0.53 0.70", "Si 0.66 0.42 -3.08", "Si -1.65 -1.38 -2.18", "O 2.09 -0.26 -2.88", "H 2.77 3.60 -0.36", "O 0.71 1.97 -2.68", "O -2.85 -0.41 -2.63", "O -1.20 -2.31 -3.41", "H -2.47 -2.01 0.11", "H -4.42 1.34 0.09", "H 3.81 1.43 -0.52", "H -1.21 -3.10 -0.51", "O 0.04 0.17 -4.55", "H 2.04 -4.32 0.33", "H -0.89 3.35 -0.25", "H 3.51 -0.27 -0.15", "C -2.07 -2.49 -0.78", "H 0.55 4.35 -0.48", "C 4.05 0.41 -0.81", "C -0.40 4.04 -0.94"]}, "run_times": ["the ground state of a slab in VASP, in PBEsol and then r²SCAN and then HSE06, with its answer to a field (132 atoms): 1,009 s on 16 vCPUs (Intel Xeon).", "a core hole of a slab in VASP, in PBEsol and then r²SCAN and then HSE06, 3 runs (132 atoms): 607 to 653 s each on 16 vCPUs (Intel Xeon)."]}